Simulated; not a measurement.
{"series": "Ions by the loss of Ph from MH3Ph, in the gas", "what_changes": "the central atom, M", "about": "These values are gathered from the members' own records, and the series may have further members that aren't given here. A pair of members is compared in the methods that have both. The methods disagree on it if two put it in opposite orders, each by more than any stated margin, and it's otherwise too close to tell if one is within that margin. Signs are counted likewise. A percentage is null where the mean size is within the margin. Agreement between methods doesn't show that they're right.", "quantities": [{"quantity": "the threshold at 0 K of dissociative attachment, with the electron on what is lost, in eV", "methods_and_checks": ["A threshold is the least energy that an electron has to bring for the parts at rest, with no barrier or resonance calculated, and a negative one means that the step gives out energy. Single points in PySCF, in a triple-zeta basis with diffuse functions (quadruple zeta for CCSD(T)), on ωB97X-D3(BJ) structures, with a shared spin–orbit shift and, unless the value is vertical, zero-point energy. A member may never have been made. Each ion has the lowest form that any start reached. Other isomers weren't searched for, and may lie lower. Thresholds of attachment aren't checked against measurements."], "members": [{"member": "e⁻ + SiH3Ph → SiH3 + Ph⁻", "ωB97M-V": 3.08, "PBE0-D3(BJ)": 3.07, "r²SCAN-D4": 2.95, "B2GP-PLYP-D3(BJ)": 3.11, "CCSD(T)": 3.04}, {"member": "e⁻ + GeH3Ph → GeH3 + Ph⁻", "ωB97M-V": 2.59, "PBE0-D3(BJ)": 2.7, "r²SCAN-D4": 2.58, "B2GP-PLYP-D3(BJ)": 2.75, "CCSD(T)": 2.66}, {"member": "e⁻ + SnH3Ph → SnH3 + Ph⁻", "ωB97M-V": 2.18, "PBE0-D3(BJ)": 2.27, "r²SCAN-D4": 2.15, "B2GP-PLYP-D3(BJ)": 2.33, "CCSD(T)": 2.25}], "agreement": {"margin": 0.05, "all methods": {"on_each_member's_sign": {"agree": 3, "disagree": 0}, "on_each_pair's_order": {"agree": 3, "disagree": 0}}, "PBE0-D3(BJ) against ωB97M-V": {"on_each_member's_sign": {"agree": 3, "disagree": 0}, "on_each_pair's_order": {"agree": 3, "disagree": 0}, "mean_difference": 0.0633, "mean_absolute_difference_as_percent_of_the_mean_size": 2.7, "mean_absolute_difference_in_changes_between_members_as_percent_of_their_mean_size": 13.3}, "r²SCAN-D4 against ωB97M-V": {"on_each_member's_sign": {"agree": 3, "disagree": 0}, "on_each_pair's_order": {"agree": 3, "disagree": 0}, "mean_difference": -0.0567, "mean_absolute_difference_as_percent_of_the_mean_size": 2.2, "mean_absolute_difference_in_changes_between_members_as_percent_of_their_mean_size": 13.3}, "B2GP-PLYP-D3(BJ) against ωB97M-V": {"on_each_member's_sign": {"agree": 3, "disagree": 0}, "on_each_pair's_order": {"agree": 3, "disagree": 0}, "mean_difference": 0.113, "mean_absolute_difference_as_percent_of_the_mean_size": 4.3, "mean_absolute_difference_in_changes_between_members_as_percent_of_their_mean_size": 14.4}, "CCSD(T) against ωB97M-V": {"on_each_member's_sign": {"agree": 3, "disagree": 0}, "on_each_pair's_order": {"agree": 3, "disagree": 0}, "mean_difference": 0.0333, "mean_absolute_difference_as_percent_of_the_mean_size": 2.3, "mean_absolute_difference_in_changes_between_members_as_percent_of_their_mean_size": 12.2}}}, {"quantity": "the threshold at 0 K of dissociative ionisation, in eV", "methods_and_checks": ["A threshold is the least energy that an electron has to bring for the parts at rest, with no barrier or resonance calculated, and a negative one means that the step gives out energy. Single points in PySCF, in a triple-zeta basis with diffuse functions (quadruple zeta for CCSD(T)), on ωB97X-D3(BJ) structures, with a shared spin–orbit shift and, unless the value is vertical, zero-point energy. A member may never have been made. Each ion has the lowest form that any start reached. Other isomers weren't searched for, and may lie lower. The check that follows covers only the members that are marked as within it. On 16 measured thresholds of dissociative ionisation (of halomethanes, three hydrides and three carbonyls), ωB97M-V is off by a mean of 0.25 eV (2.1%), which passes the limit of 3% that was set beforehand, as do its trends."], "members": [{"member": "e⁻ + SiH3Ph → SiH3⁺ + Ph + 2 e⁻", "ωB97M-V": 12.17, "PBE0-D3(BJ)": 12.21, "r²SCAN-D4": 12.14, "B2GP-PLYP-D3(BJ)": 12.18, "CCSD(T)": 12.26}, {"member": "e⁻ + GeH3Ph → GeH3⁺ + Ph + 2 e⁻", "ωB97M-V": 11.61, "PBE0-D3(BJ)": 11.63, "r²SCAN-D4": 11.59, "B2GP-PLYP-D3(BJ)": 11.71, "CCSD(T)": 11.75}, {"member": "e⁻ + SnH3Ph → SnH3⁺ + Ph + 2 e⁻", "ωB97M-V": 10.87, "PBE0-D3(BJ)": 10.82, "r²SCAN-D4": 10.75, "B2GP-PLYP-D3(BJ)": 10.95, "CCSD(T)": 10.99}], "agreement": {"margin": 0.05, "all methods": {"on_each_member's_sign": {"agree": 3, "disagree": 0}, "on_each_pair's_order": {"agree": 3, "disagree": 0}}, "PBE0-D3(BJ) against ωB97M-V": {"on_each_member's_sign": {"agree": 3, "disagree": 0}, "on_each_pair's_order": {"agree": 3, "disagree": 0}, "mean_difference": 0.00333, "mean_absolute_difference_as_percent_of_the_mean_size": 0.3, "mean_absolute_difference_in_changes_between_members_as_percent_of_their_mean_size": 6.9}, "r²SCAN-D4 against ωB97M-V": {"on_each_member's_sign": {"agree": 3, "disagree": 0}, "on_each_pair's_order": {"agree": 3, "disagree": 0}, "mean_difference": -0.0567, "mean_absolute_difference_as_percent_of_the_mean_size": 0.5, "mean_absolute_difference_in_changes_between_members_as_percent_of_their_mean_size": 7.7}, "B2GP-PLYP-D3(BJ) against ωB97M-V": {"on_each_member's_sign": {"agree": 3, "disagree": 0}, "on_each_pair's_order": {"agree": 3, "disagree": 0}, "mean_difference": 0.0633, "mean_absolute_difference_as_percent_of_the_mean_size": 0.5, "mean_absolute_difference_in_changes_between_members_as_percent_of_their_mean_size": 6.9}, "CCSD(T) against ωB97M-V": {"on_each_member's_sign": {"agree": 3, "disagree": 0}, "on_each_pair's_order": {"agree": 3, "disagree": 0}, "mean_difference": 0.117, "mean_absolute_difference_as_percent_of_the_mean_size": 1.0, "mean_absolute_difference_in_changes_between_members_as_percent_of_their_mean_size": 3.8}}}, {"quantity": "the threshold at 0 K of dissociative attachment, with the electron on what remains, in eV", "methods_and_checks": ["A threshold is the least energy that an electron has to bring for the parts at rest, with no barrier or resonance calculated, and a negative one means that the step gives out energy. Single points in PySCF, in a triple-zeta basis with diffuse functions (quadruple zeta for CCSD(T)), on ωB97X-D3(BJ) structures, with a shared spin–orbit shift and, unless the value is vertical, zero-point energy. A member may never have been made. Each ion has the lowest form that any start reached. Other isomers weren't searched for, and may lie lower. Thresholds of attachment aren't checked against measurements."], "members": [{"member": "e⁻ + SiH3Ph → SiH3⁻ + Ph", "ωB97M-V": 2.75, "PBE0-D3(BJ)": 2.67, "r²SCAN-D4": 2.53, "B2GP-PLYP-D3(BJ)": 2.92, "CCSD(T)": 2.79}, {"member": "e⁻ + GeH3Ph → GeH3⁻ + Ph", "ωB97M-V": 2.08, "PBE0-D3(BJ)": 2.04, "r²SCAN-D4": 1.86, "B2GP-PLYP-D3(BJ)": 2.28, "CCSD(T)": 2.17}, {"member": "e⁻ + SnH3Ph → SnH3⁻ + Ph", "ωB97M-V": 1.44, "PBE0-D3(BJ)": 1.36, "r²SCAN-D4": 1.16, "B2GP-PLYP-D3(BJ)": 1.57, "CCSD(T)": 1.48}], "agreement": {"margin": 0.05, "all methods": {"on_each_member's_sign": {"agree": 3, "disagree": 0}, "on_each_pair's_order": {"agree": 3, "disagree": 0}}, "PBE0-D3(BJ) against ωB97M-V": {"on_each_member's_sign": {"agree": 3, "disagree": 0}, "on_each_pair's_order": {"agree": 3, "disagree": 0}, "mean_difference": -0.0667, "mean_absolute_difference_as_percent_of_the_mean_size": 3.2, "mean_absolute_difference_in_changes_between_members_as_percent_of_their_mean_size": 3.1}, "r²SCAN-D4 against ωB97M-V": {"on_each_member's_sign": {"agree": 3, "disagree": 0}, "on_each_pair's_order": {"agree": 3, "disagree": 0}, "mean_difference": -0.24, "mean_absolute_difference_as_percent_of_the_mean_size": 11.5, "mean_absolute_difference_in_changes_between_members_as_percent_of_their_mean_size": 4.6}, "B2GP-PLYP-D3(BJ) against ωB97M-V": {"on_each_member's_sign": {"agree": 3, "disagree": 0}, "on_each_pair's_order": {"agree": 3, "disagree": 0}, "mean_difference": 0.167, "mean_absolute_difference_as_percent_of_the_mean_size": 8.0, "mean_absolute_difference_in_changes_between_members_as_percent_of_their_mean_size": 5.3}, "CCSD(T) against ωB97M-V": {"on_each_member's_sign": {"agree": 3, "disagree": 0}, "on_each_pair's_order": {"agree": 3, "disagree": 0}, "mean_difference": 0.0567, "mean_absolute_difference_as_percent_of_the_mean_size": 2.7, "mean_absolute_difference_in_changes_between_members_as_percent_of_their_mean_size": 3.8}}}]}